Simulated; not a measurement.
{"formula": "K2Cu2US4", "space_group": "C2/m", "property": "magnetic ordering temperature, exchange couplings and magnons", "method": {"name": "r²SCAN fit to collinear orders' energies, with a classical Monte Carlo", "program": "The DFT code and UppASD 6.0.2", "known_error": "Our tests had too few crystals with such spins to give its error."}, "notes": ["These values belong to the calculated collinear order, which may well not be the real one, and another order would have others.", "The couplings are from the energies of collinear orders, with the relaxed crystal held. 14 runs were made, in cells of up to 36 atoms. The k-meshes have 24 to 64 points.", "The Curie–Weiss temperature is much rougher than an ordering temperature, and can have the wrong sign where couplings compete.", "With the same couplings, quantum spins S would have mean-field and Curie–Weiss temperatures (S + 1)/S times as large as these classical ones.", "The remaining notes are on the crystal's structure and ground state.", "A partly filled 5f shell has several states in r²SCAN, and a calculation can end in one that is up to 0.1 eV per atom above the lowest, with another gap and another ranking of the magnetic orders.", "The ground state's moments on uranium are the spins alone, without the orbital moments that spin–orbit coupling brings. The real moments on uranium, and their order, may be quite different, or they may vanish.", "r²SCAN puts the filled 5f levels of uranium too high and the empty ones too low, so the real gap may be much wider than r²SCAN's.", "r²SCAN can choose the wrong magnetic order, or give one to a crystal that really has none."], "caution": "Some of these results are doubtful; see the notes after them.", "structure": {"cell": {"a": 14.323, "b": 3.96, "c": 7.561, "beta": 110.1}, "sites": [["K", "4i", 0.1355, 0, 0.5631], ["Cu", "4i", 0.3184, 0, 0.0144], ["U", "2a", 0, 0, 0], ["S", "4i", 0.1999, 0, 0.172], ["S", "4i", 0.478, 0, 0.2336]], "relaxed_in": "r²SCAN", "starting_structure": "a calculated one, made by putting other elements into a structure from the Materials Project or the Crystallography Open Database and relaxing it with the learned potential PET-OMat"}, "values": {"neel_temperature_K": null}, "ground_state": {"method": "r²SCAN", "program": "dft", "energy_above_hull_meV_per_atom": 0, "magnetic_order": "antiferromagnetic", "kind_of_order_is_decided_in_this_method": false}, "notes_on_the_results": {"notes": ["Because of the f moments of U, none of the figures below is given as a value.", "They are fitted to E = −Σ J e·e over pairs of unit vectors, so a positive J favours parallel spins. There are 4 couplings, out to 7.9 Å, which take in those of longer bonds. Of the couplings, 1 is too small to tell from none, and taken as none. The fit misses the energies by 0.03 meV per spin, where those energies span 19 meV per spin. The spins are U 2.0 μB, by the orders' net moments. Spin–orbit coupling is left out, and the functional describes the f moments of U badly, so what follows may be far from the truth.", "The chief couplings in meV, each with the first atom's number of such neighbours and how their spins lie: U–U +9.1 (2 at 3.96 Å, parallel), −0.18 (4 at 7.43 Å, opposed), +0.14 (2 at 7.92 Å, parallel).", "All of one atom's couplings add up to: U +19.1 meV. In such a sum each counts as positive where it favours this order. In the model, parallel spins lie 0.74 meV per spin above this order, with the structure held.", "In the model this order is stable against every small turn, so no spiral, canting or other order lies lower.", "In a classical Monte Carlo (UppASD) it orders at 13 K, against 74 K in mean field. Its couplings of over a twentieth of the strongest join the spins only into chains. The Monte Carlo's figure then rests on what little holds the order together, and on the shape of the sample that was simulated, so it isn't given as a value. Whether and where the real crystal orders would also depend on quantum fluctuations and on the anisotropy, which is left out. The Curie–Weiss temperature is +68 K for these classical spins.", "Magnons, by UppASD's linear spin-wave theory without anisotropy: their band is 37 meV wide, and long waves travel at 2.3 km/s in the fastest direction. The long waves' speed in the slowest direction couldn't be settled.", "The remaining notes are on the crystal's structure and ground state.", "The magnetic order is undecided, since the lowest states are too close to rank with confidence.", "The gap depends on the order: in r²SCAN and on the same k-points, another state, with a net moment of 2.0 μB per formula unit, has a gap that is 0.14 eV narrower."]}, "run_times": {"this_property": ["r²SCAN single point, 14 runs (spin-polarised): from 14 s (18 atoms, 54 k-points) to 2.3 min (36 atoms, 24 k-points) on 16 vCPUs, summing to 11 min.", "UppASD, classical Heisenberg Monte Carlo temperature scan with the model's ground state and spin waves (2 spins and 8 couplings per cell, supercells of some thousands of spins): 20 s on 16 vCPUs (AMD EPYC).", "Together these used 3.0 vCPU-hours."]}}